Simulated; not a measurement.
{"formula": "Zn2Ta2O7", "space_group": "C2/m", "property": "Seebeck coefficient against doping and temperature", "of": {"carriers": "holes"}, "method": {"name": "Boltzmann equation at a constant relaxation time, on HSE06's bands with spin–orbit coupling, as our own script fitted them to its levels and r²SCAN's", "program": "The DFT code and BoltzTraP2 26.3.1", "known_error": "In our only tests with gaps over 1 eV in r²SCAN, on three oxides and TiCoSb, whose gaps reach 2.2 eV, it fell short of all 14 measured coefficients, typically by a third."}, "notes": ["BoltzTraP2 interpolated the bands from 297 k-points that symmetry leaves distinct, and misses further points near the edges by about 1 meV.", "Each mass is that of one parabolic band with as many holes and the same conductivity or Seebeck coefficient.", "The values without an axis are for grains of all orientations side by side. In so low a symmetry the axes are the conductivity's principal ones, which are found anew at each doping and temperature.", "While one sign of carrier conducts, the coefficient depends on how the relaxation time changes with energy, and not on its length. The second set of values has scattering in proportion to the density of states, which in doped crystals missed measurements by more, nearly always falling short, and sometimes had the wrong sign.", "Doping only moves the Fermi level in the static crystal's bands, which is crude at 10²¹ per cm³. Phonon drag and polarons are left out, and whether the crystal can be so doped or so heated isn't calculated.", "The remaining notes are on the crystal's structure and ground state.", "In a wide-gap oxide of Ti, V, Nb, Ta, Mo or W, the gap in r²SCAN is typically 0 to 15% below the measured edge of absorption, by our tests."], "caution": "Some of these results are doubtful; see the notes after them.", "values": {"net_doping_per_cm3": [1e+18, 1e+19, 1e+20, 1e+21], "seebeck_coefficient_microvolt_per_K": {"300 K": [714, 515, 318, 134], "600 K": [792, 594, 396, 202], "900 K": [832, 634, 435, 239]}, "seebeck_coefficient_with_scattering_by_density_of_states_microvolt_per_K": {"300 K": [678, 479, 284, 100], "600 K": [750, 552, 354, 162], "900 K": [794, 596, 398, 204]}, "seebeck_coefficient_by_axis_microvolt_per_K": {"best conducting": {"300 K": [716, 518, 320, 136], "600 K": [790, 592, 394, 199], "900 K": [827, 629, 431, 234]}, "second": {"300 K": [713, 515, 318, 133], "600 K": [787, 589, 391, 198], "900 K": [829, 630, 432, 237]}, "third": {"300 K": [707, 509, 311, 132], "600 K": [809, 611, 414, 225], "900 K": [854, 656, 458, 261]}}, "conductivity_over_relaxation_time_1e18_per_ohm_m_s": {"300 K": [0.0086, 0.086, 0.86, 8.6], "600 K": [0.0081, 0.081, 0.81, 7.9], "900 K": [0.0073, 0.073, 0.73, 7.1]}, "conductivity_over_relaxation_time_by_axis_1e18_per_ohm_m_s": {"best conducting": {"300 K": [0.013, 0.13, 1.3, 13], "600 K": [0.012, 0.12, 1.2, 12], "900 K": [0.011, 0.11, 1.1, 11]}, "second": {"300 K": [0.0092, 0.092, 0.92, 9.2], "600 K": [0.0085, 0.085, 0.85, 8.2], "900 K": [0.0075, 0.075, 0.75, 7.2]}, "third": {"300 K": [0.0036, 0.036, 0.36, 3.4], "600 K": [0.0035, 0.035, 0.35, 3.5], "900 K": [0.0035, 0.035, 0.35, 3.5]}}, "fermi_level_below_the_valence_band_top_eV": {"300 K": [-0.15, -0.09, -0.03, 0.05], "600 K": [-0.36, -0.24, -0.12, 0.02], "900 K": [-0.58, -0.4, -0.22, -0.03]}, "conductivity_mass_in_electron_masses": {"300 K": [3.3, 3.3, 3.3, 3.3], "600 K": [3.5, 3.5, 3.5, 3.6], "900 K": [3.9, 3.9, 3.9, 4.0]}, "seebeck_mass_in_electron_masses": {"300 K": [5.5, 5.5, 5.5, 5.2], "600 K": [5.0, 5.0, 5.0, 4.9], "900 K": [4.6, 4.6, 4.6, 4.5]}, "highest_power_factor_over_relaxation_time_1e10_W_per_m_K2_s": {"300 K": 16, "600 K": 32, "900 K": 40}, "doping_at_that_power_factor_per_cm3": {"300 K": 9e+20, "600 K": 1e+21, "900 K": 1e+21}, "seebeck_coefficient_at_that_power_factor_microvolt_per_K": {"300 K": 145, "600 K": 202, "900 K": 239}, "gap_of_these_bands_eV": 5.13}, "structure": {"cell": {"a": 6.729, "b": 8.5, "c": 5.33, "beta": 104.14}, "sites": [["Zn", "4g", 0, 0.3145, 0], ["Ta", "4i", 0.2495, 0, 0.3977], ["O", "2c", 0, 0, 0.5], ["O", "4i", 0.4523, 0, 0.7273], ["O", "8j", 0.2127, 0.1817, 0.2075]], "relaxed_in": "r²SCAN", "starting_structure": "a calculated one from the Alexandria database"}, "ground_state": {"method": "r²SCAN", "program": "dft", "energy_above_hull_meV_per_atom": 101, "magnetic_order": "none"}, "notes_on_the_results": {"notes": ["The bands are r²SCAN's, corrected by a fit to HSE06's own levels at 57 k-points. Near the edges the fit misses a point that is left out of it by about 4 meV, on average.", "The bands have a gap of 5.13 eV, against a gap of 3.91 eV in r²SCAN with spin–orbit coupling.", "Within 0.3 eV of their top, the valence bands have maxima at a point near k = (0.08, 0, −0.26) (2 valleys), at the zone-boundary point k = (0, 1, 0) (one valley, 0.14 eV lower) and at Γ (one valley, 0.27 eV lower). Here k is in the reciprocal axes of the conventional cell. Valleys with a barrier of under 15 meV between them count as one.", "The highest power factor is sought among the dopings of 10¹⁷ to 10²¹ per cm³ that give the coefficient the carriers' own sign, and leave the Fermi level within 0.5 eV of the gap. At 600 and 900 K it is still rising at one of those limits.", "The remaining notes are on the crystal's structure and ground state.", "Another structure of this formula, one built by analogy with a form of Zn₂V₂O₇, in space group C2/c, lies 24 meV per atom below the crystal."]}, "run_times": {"this_property": ["r²SCAN+SOC single point with band energies, 5 runs (11 atoms, 75 k-points): from 8 s (bands at 11 k-points) to 21 s (bands at 120 k-points) on 16 vCPUs (AMD EPYC), summing to 78 s.", "Gaussian-process model of a hybrid's correction to the bands, 3 runs: 2 s each on 4 vCPUs (Intel Xeon), summing to 6 s.", "HSE06+SOC single point with band energies, 2 runs (11 atoms, 24 k-points, light settings): 57 s (bands at 20 k-points) and 71 s (bands at 26 k-points) on 16 vCPUs (AMD EPYC).", "BoltzTraP2, band interpolation and Boltzmann transport (11 atoms, 11 bands, 297 irreducible k-points): 6 s on 4 vCPUs (Intel Xeon).", "BoltzTraP2, band interpolation and search for valleys (11 atoms, 11 bands, 297 irreducible k-points): 2 s on 4 vCPUs (Intel Xeon).", "Together these used 56 vCPU-minutes."]}}